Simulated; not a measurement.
{"formula": "Sb2Se3", "space_group": "P2_1/c", "property": "one free layer's structure and bands, and the energy to peel it off the crystal", "method": {"name": "r²SCAN+rVV10, with HSE06 for the gap that is marked so", "program": "dft", "known_error": "In our tests its exfoliation energies lay within the wide scatter of measurements for three crystals and 35% under the one measurement for a fourth, the gaps of 11 monolayers were on average a fifth narrower than tunnelling spectra give on a substrate (which itself narrows them), and the ionisation energies of three dichalcogenides were within 0.15 eV of the usual values on a substrate, so that with the narrow gaps their affinities came out 0.4 to 0.6 eV too large, while wide-gap BN's ionisation energy was 1.5 eV too small. Those tests were all without HSE06."}, "notes": ["X lies along the layer's a, and Y along its b.", "The layer's other figures leave out spin–orbit coupling.", "The shortest contact between the crystal's layers is Se–Se.", "The layer was relaxed with about 14 Å of vacuum between its images, keeping its symmetry, and wasn't tested for distortions or unstable vibrations. Its cell is converged to about 0.3% by its stress, with any steps made between relaxations in fixed cells.", "The space group and the ground state are the bulk crystal's, as are the sizes of the errors in the later notes, though their warnings about the method hold for the layer too.", "The remaining notes are on the crystal's structure and ground state.", "Without spin–orbit coupling, a narrow gap in r²SCAN+rVV10 of a compound of Sb, Te, Hg or Tl can be too wide as well as too narrow."], "caution": "Some of these results are doubtful; see the notes after them.", "values": {"exfoliation_energy_meV_per_Å2": 22.5, "exfoliation_energy_meV_per_atom": 126, "layer_band_gap_eV": 1.75, "layer_gap_is_direct": false, "layer_least_direct_gap_eV": 1.85, "layer_valence_top_at": "a point 0.5 of the way from Γ to X", "layer_conduction_bottom_at": "Γ", "layer_band_gap_hse06_eV": 2.16, "layer_band_gap_with_spin_orbit_eV": 1.71, "layer_ionisation_energy_eV": 5.44, "layer_electron_affinity_eV": 3.69, "layer_magnetic_order": "none", "layer_thickness_between_outermost_nuclei_Å": 2.99, "layer_strain_when_freed_percent": {"least": -2.0, "greatest": 3.8}, "layer_spacing_in_the_crystal_Å": 5.12, "shortest_contact_between_layers_Å": 3.43}, "structure": {"free_layer": {"layer_group_in_its_standard_setting": "pm2_1n", "cell": {"a": 4.445, "b": 12.822, "gamma": 90.0}, "columns": ["element", "x", "y", "height_Å"], "atoms": [["Sb", 0.1153, 0.3583, -0.858], ["Sb", 0.1153, 0.6417, -0.858], ["Sb", 0.6153, 0.1417, 0.858], ["Sb", 0.6153, 0.8583, 0.858], ["Se", 0.4928, 0.2094, -1.496], ["Se", 0.4928, 0.7906, -1.496], ["Se", 0.9683, 0.0, -0.233], ["Se", 0.4683, 0.5, 0.233], ["Se", 0.9928, 0.2906, 1.496], ["Se", 0.9928, 0.7094, 1.496]], "relaxed_in": "r²SCAN+rVV10"}, "bulk_crystal": {"cell": {"a": 4.282, "b": 10.232, "c": 13.724, "beta": 107.64}, "sites": [["Sb", "4e", 0.0932, 0.1746, 0.4886], ["Sb", "4e", 0.3639, 0.1816, 0.76], ["Se", "4e", 0.0968, 0.606, 0.6015], ["Se", "4e", 0.3455, 0.0909, 0.345], ["Se", "4e", 0.4089, 0.7021, 0.3798]], "relaxed_in": "r²SCAN+rVV10", "starting_structure": "a calculated one from the Open Quantum Materials Database"}}, "ground_state": {"method": "r²SCAN+rVV10", "program": "dft", "energy_above_hull_meV_per_atom": 25, "magnetic_order": "none"}, "notes_on_the_results": {"notes": ["Where the edges lie is less sure than the gap, since other valleys may come close.", "In HSE06, by the DFT code, at the same positions and without spin–orbit coupling, the layer's gap is 2.16 eV, indirect by 0.14 eV. The crystal's gap in HSE06 is 1.46 eV.", "In the DFT code's r²SCAN+rVV10, the layer's gap is 1.71 eV with spin–orbit coupling and 1.75 eV without.", "The remaining notes are on the crystal's structure and ground state.", "The crystal lies 25 meV per atom above another structure of this formula, a measured one (COD 1537807) in space group Pnma, whose strongest bonds, judged by their lengths, form chains."]}, "run_times": {"this_property": ["r²SCAN+rVV10 single point, 11 runs (20 atoms, 36 k-points): 10 to 19 s each on 16 vCPUs (AMD EPYC), summing to 2.2 min.", "r²SCAN+rVV10 single point, 3 runs (10 atoms, cell with vacuum): from 18 s (8 k-points) to 27 s (10 k-points) on 4 vCPUs (AMD EPYC), summing to 67 s.", "r²SCAN+rVV10 relaxation in a fixed cell, 7 runs (10 atoms, 12 k-points, cell with vacuum): from 12 s (4 steps) to 25 s (7 steps) on 16 vCPUs (AMD EPYC), summing to 2.2 min.", "r²SCAN+rVV10 single point with band energies, 8 runs (10 atoms, 10 k-points, cell with vacuum): from 15 s (bands at 17 k-points) to 31 s (bands at 21 k-points) on 16 vCPUs, summing to 2.8 min.", "HSE06 single point with band energies, 2 runs: 40 s (10 atoms, 6 k-points, bands at 2 k-points, cell with vacuum) and 64 s (20 atoms, 32 k-points, bands at 4 k-points) on 32 vCPUs (AMD EPYC).", "r²SCAN+rVV10+SOC single point with band energies (10 atoms, 8 k-points, bands at 14 k-points, cell with vacuum): 44 s on 16 vCPUs (AMD EPYC).", "Together these used 3.1 vCPU-hours."]}}